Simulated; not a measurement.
{"formula": "Y2O2Te", "space_group": "I4/mmm", "property": "point defect", "of": {"defect": "Co on Y's site"}, "method": {"name": "HSE06 supercell at one k-point, with the atoms held where r²SCAN left them after a search in PBEsol, and corrected for its size", "program": "VASP 6.6.1, with our DFT code for the band gap and the permittivities, and pydefect 0.10.1 for the correction", "known_error": "Twelve levels of V to Ni in five semiconductors, none an oxide or halide, lay 0.2 eV too near the valence band on average and up to 0.75."}, "notes": ["Charges from +2 to −2 were calculated, in a supercell of 60 atoms whose images lie 11.1 Å apart. There, at one mean-value k-point, away from Γ, VASP relaxed 25 defect structures with PBEsol, and then, with r²SCAN, the best at each charge that the defect held. A relaxation stops, often at its first step in the second functional, once it is predicted to gain under 4 meV more in the first or 8 meV in the second, and that gain is counted. One that runs out of steps may have up to 50 meV left. The size correction (after Kumagai and Oba) uses a static permittivity of 14 to 28 by axis.", "Where Co has a partly filled d or f shell, its levels are less sure, since its structures and spins come from semilocal functionals, and a hybrid too can misplace such a shell.", "An electron that might trap itself beside it wasn't sought. Only the nearest neighbours are listed, so longer bonds may be left out.", "The remaining notes are on the crystal's structure and ground state.", "The gap in r²SCAN is typically 20 to 30% too narrow, by our tests."], "caution": "Some of these results are doubtful; see the notes after them.", "values": {"host_band_gap_eV": 1.65, "stable_charges": null, "transition_levels": [{"charges": "+1/-1", "above_valence_band_eV": null, "below_conduction_band_eV": null}]}, "structure": {"cell": {"a": 3.924, "c": 12.464}, "sites": [["Y", "4e", 0, 0, 0.3367], ["O", "4d", 0, 0.5, 0.25], ["Te", "2a", 0, 0, 0]], "relaxed_in": "r²SCAN", "starting_structure": "a calculated one from the Materials Project"}, "ground_state": {"method": "r²SCAN", "program": "our DFT code", "energy_above_hull_meV_per_atom": 0, "magnetic_order": "none"}, "notes_on_the_results": {"notes": ["VASP then ran HSE06 on four of the defect's structures and on the perfect cell, with the atoms held. Those are the states that were stable in r²SCAN or might become so, with any other spin that lay lowest in PBEsol but that neither of the two could hold, and the hybrid hasn't tested any other charge. The valence-band top is the perfect cell's highest level, moved by r²SCAN's step from its k-point to the true top, and the gap of 1.7 eV is HSE06's by our DFT code. These values leave out spin–orbit coupling, which narrows the ground state's gap by 0.02 eV.", "As the Fermi level rises through the gap, the defect's charge seems to go from +1 to −1. (+1/−1) isn't settled: at a charge of 0, a further hole may well be held like the one before it, but this method can't show by how much. Whatever that state's energy, the charges +1 and −1 cross 0.30 eV above the valence-band top and 1.35 eV below the conduction-band bottom, so the acceptor level is at least that deep. The charge of +1 may not be stable at all, since the state at a charge of 0 may lie lower.", "Counting from the valence-band top, the study from r²SCAN's energies, in the same gap, has (+1/−1) unsettled at 0.24 eV. Not all of that study's levels are settled.", "At a charge of −1, with three unpaired electrons and 92% of the atoms' spin on one Co, it has 4 O at 2.00 Å, where Y had 4 O at 2.24 Å, and lies 0.8 Å off the site. At a charge of +1, with three unpaired electrons and 92% of the atoms' spin on one Co, it has 4 O at 2.01 to 2.05 Å, where Y had 4 O at 2.24 Å, and lies 0.6 Å off the site, and 3 Te atoms have moved 0.6 to 0.8 Å towards the defect's site, and two Te have formed a bond of 3.07 Å.", "In HSE06 some of the charge is in a band at a charge of +2, so that state is left out."]}, "run_times": {"this_property": ["Our DFT code, r²SCAN single point (5 atoms, 100 k-points): 4 s on 4 vCPUs (AMD EPYC).", "Our DFT code, HSE06 single point with band energies (5 atoms, 147 k-points, bands at 4 k-points): 6.1 min on 16 vCPUs (AMD EPYC).", "Our DFT code, r²SCAN single point with band energies (5 atoms, 243 k-points, bands at 4 k-points): 5 s on 4 vCPUs (AMD EPYC).", "Our DFT code, r²SCAN DFPT Γ-point phonons, permittivity and Born charges with their ground state (5 atoms, 147 k-points, further k-points of its own for the field's response): 34 s on 4 vCPUs (AMD EPYC).", "pydefect, finite-size charge corrections, 32 runs: 2 to 7 s each on 4 vCPUs, summing to 86 s.", "Its runs, timed or not, include those on the perfect crystal, and the semilocal search for the defect's structures."]}}